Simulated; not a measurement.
{"formula": "Nd3OsO7", "space_group": "Cmcm", "property": "magnetic ground state among collinear orders", "method": {"name": "r²SCAN", "program": "our DFT code", "known_error": "On insulators without a U in our tests, it told rightly whether a magnet has a net moment or is an antiferromagnet in 124 of 135, missed measured ordered moments by 0.4 μB on average, and gave an order to 9 of 22 that really have none. Its competing phases and elements may have used one too. Put on one zero, their energies agreed within 0.13 meV per atom in nine of ten, but about one magnetic run in fifty ended in another state."}, "notes": ["The moments are spins alone, and a site's is that within a sphere whose radius is about 0.4 of its atom's shortest bond. That holds only a third to three quarters of a 4d or 5d ion's spin.", "A label such as O3 counts that element's sites, in the structure's order.", "The values with spin–orbit coupling rest on a further run, with no atom moved and the spins started along c. All the others leave it out. That run, and the one without it on the same k-points, are VASP's in r²SCAN, since our DFT code can't add it with our PAW files that hold 4f electrons in the core. VASP's hold them there too.", "Nd is calculated as trivalent, with its 4f electrons held in the core, so their moment and levels are left out. Its PAW file is pslibrary's, regenerated with an added f projector that was set by agreement with VASP.", "With spin–orbit coupling a gap in r²SCAN is usually too narrow, so it needn't be nearer the real one than the gap without.", "The ground state's values with spin–orbit coupling are our DFT code's without it, plus the changes that VASP finds in r²SCAN, since our DFT code can't add it with our PAW files that hold 4f electrons in the core.", "The magnetic orders were compared without spin–orbit coupling, which is strong on Os, and can change which is lowest."], "caution": "Some of these results are doubtful; see the notes after them.", "structure": {"cell": {"a": 10.956, "b": 7.461, "c": 7.547}, "sites": [["Nd", "4a", 0, 0, 0], ["Nd", "8g", 0.2238, 0.3049, 0.25], ["Os", "4b", 0, 0.5, 0], ["O", "4c", 0, 0.426, 0.25], ["O", "8g", 0.1315, 0.0271, 0.25], ["O", "16h", 0.1248, 0.314, 0.5376]], "relaxed_in": "r²SCAN", "starting_structure": "a calculated one from the Materials Project"}, "values": {"magnetic_order_without_4f_moments": "antiferromagnetic", "kind_of_order_is_decided_in_this_method": true, "net_moment_without_4f_moments_μB_per_formula_unit": 0.0, "site_moments_without_4f_moments_μB": {"Os": [1.32, -1.32], "O3": [0.13, -0.13]}, "with_spin_orbit": {"sizes_of_spin_moments_without_4f_moments_μB": {"Os": 1.29}}, "without_it_on_the_same_k_points": {"sizes_of_spin_moments_without_4f_moments_μB": {"Os": 1.33}}, "list_of_orders": [{"order": "the ground state's order (spins opposed in all of the Os–Os pairs at 3.78 Å and half at 6.63 Å)", "energy_meV_per_magnetic_atom": -47}, {"order": "spins opposed in all of the Os–Os pairs at 3.78 Å and all at 6.63 Å", "energy_meV_per_magnetic_atom": -46}, {"order": "spins opposed in all of the Os–Os pairs at 3.78 Å and none at 6.63 Å", "energy_meV_per_magnetic_atom": -43}, {"order": "spins opposed in half of the Os–Os pairs at 3.78 Å and half at 6.63 Å", "energy_meV_per_magnetic_atom": -27}, {"order": "parallel spins", "energy_meV_per_magnetic_atom": 0}]}, "ground_state": {"method": "r²SCAN", "program": "our DFT code", "energy_above_hull_meV_per_atom": 0}, "notes_on_the_results": {"notes": ["By their coarse meshes of k-points, the list's energies can be several meV off.", "Spins are opposed in all of the Os–Os pairs at 3.77 Å. The spins form alternating (112) layers, 3.2 Å apart. The pairs that O bridges at over 140° are Os–O–Os at 3.77 Å (147°), all opposed.", "This is the lowest state found from ten collinear starts. The list's distances and energies, per Os, are from rougher runs with fewer k-points, on the structure relaxed from parallel spins. With the two compared states relaxed and with the full k-points, this state lies 58 meV per Os below parallel spins. The list leaves out further states, from −26 up.", "The ground state's band edges weren't searched for again with spin–orbit coupling, so its gap with that may be too wide.", "Without a U, the gap in r²SCAN of a compound with moments on an open d shell can be several times too narrow."]}}